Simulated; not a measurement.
{"formula": "Sc2Co", "space_group": "I4/mcm", "property": "relaxed structure and ground state", "method": {"name": "RPBE", "program": "dft", "in_general": "The crystal is relaxed with density functional theory in a plane-wave PAW code, using RPBE, a GGA functional, with spin. DFT starts from a learned potential's guess (PET-MAD or PET-OMat) where that lies near the starting structure, and from the starting structure too where the guess goes far. A few collinear magnetic orders are tried wherever a moment survives, and the relaxation keeps the starting symmetry unless such an order lowers it. All this is at 0 K, for perfectly ordered crystals, without zero-point energy, spin–orbit coupling, a Hubbard U or long-range dispersion forces."}, "values": {"volume_Å3_per_atom": 19.25, "density_g_per_cm3": 4.28, "formation_energy_eV_per_atom": -0.232, "band_gap_eV": 0.0, "magnetic_order": "none"}, "structure": {"cell": {"a": 6.371, "c": 5.692}, "sites": [["Sc", "8h", 0.1781, 0.6781, 0], ["Co", "4a", 0, 0, 0.25]], "relaxed_in": "RPBE", "starting_structure": "a measured one from the Crystallography Open Database", "before_relaxation": {"space_group": "I4/mcm", "cell": {"a": 6.377, "c": 5.618}, "sites": [["Sc", "8h", 0.1744, 0.6744, 0], ["Co", "4a", 0, 0, 0.25]]}}, "measured": ["Measured at an unlisted temperature: a = 6.377 Å and c = 5.618 Å (Havinga et al., Journal of the Less-Common Metals 27, 169, 1972; COD 1524513). The relaxed volume is 1.1% larger. In the measured cell, the relaxed fractional coordinates put every atom within 0.04 Å of its measured place."], "notes_on_the_results": {"notes": ["Relaxed Sc₂Co: space group I4/mcm, 6 atoms in the primitive cell, 19.25 Å³ per atom, 4.28 g/cm³", "Neighbours: Sc has 4 Co at 2.74 Å and 11 Sc at 3.13 to 3.64 Å. Co has 8 Sc at 2.74 Å and 2 Co at 2.85 Å.", "Formation energy: −0.232 eV per atom, from hcp Sc (space group P6_3/mmc, ferromagnetic in RPBE, unlike the real metal) and ferromagnetic hcp Co (space group P6_3/mmc).", "Magnetism: no moments. No lower state came from starting with parallel or opposed spins.", "Band gap (RPBE): none, so it is a metal. The density of states at the Fermi level, averaged over about 0.1 eV, is 1.22 per eV per atom."]}, "run_times": {"this_calculation": ["RPBE single point, 15 runs: from 5 s (6 atoms, 256 k-points, light settings) to 30 s (12 atoms, 128 k-points, spin-polarised, light settings) on 4 vCPUs, summing to 3.6 min.", "RPBE single point (12 atoms, 128 k-points, spin-polarised, light settings): 11 s on 16 vCPUs (AMD EPYC).", "RPBE relaxation (6 atoms, 7×7×7 k-mesh, 5 steps): 9 s on 4 vCPUs (AMD EPYC).", "RPBE single point with band energies (6 atoms, 360 k-points, bands at 197 k-points): 16 s on 4 vCPUs (Intel Xeon).", "Together these used 19 vCPU-minutes."]}}